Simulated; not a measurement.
{"formula": "Sr2AgAu3Al4", "space_group": "P-4m2", "property": "Mössbauer parameters", "of": {"nucleus": "197Au"}, "method": {"name": "r²SCAN", "program": "dft", "known_error": "Those of linear gold(I) were 11 to 38% too small, and those of square-planar gold(III) up to 1.9 mm/s off, most of all where the measured one is near zero."}, "notes": ["Spin–orbit coupling is left out, which can move the gradients at and beside Au. In our tests it moved some heavy elements' by next to nothing, and Bi's in Bi₂Se₃ by over half.", "The line was fitted to shifts from −1.47 to +2.45 mm/s, so one outside that range may be further off."], "caution": "Some of these results are doubtful; see the notes after them.", "values": {"sites": {"Au1": {"isomer_shift_mm_per_s": null, "quadrupole_splitting_mm_per_s": 0.33, "Vzz_1e21_V_per_m2": 3.07, "asymmetry": 0, "Vzz_axis": "along c"}, "Au2": {"isomer_shift_mm_per_s": null, "quadrupole_splitting_mm_per_s": 0.24, "Vzz_1e21_V_per_m2": 2.21, "asymmetry": 0.25, "Vzz_axis": "along c (towards a neighbouring Al)"}}}, "structure": {"cell": {"a": 4.479, "c": 10.627}, "sites": [["Sr", "2g", 0, 0.5, 0.2504], ["Ag", "1a", 0, 0, 0], ["Au", "1b", 0.5, 0.5, 0], ["Au", "2g", 0, 0.5, 0.6288], ["Al", "1c", 0.5, 0.5, 0.5], ["Al", "1d", 0, 0, 0.5], ["Al", "2g", 0, 0.5, 0.8726]], "relaxed_in": "r²SCAN", "starting_structure": "a calculated one from the Alexandria database"}, "ground_state": {"method": "r²SCAN", "program": "dft", "energy_above_hull_meV_per_atom": 2, "magnetic_order": "none"}, "notes_on_the_results": {"notes": ["The parameters are for atoms at rest. Velocities are for the γ ray of 77.3 keV. The splitting has the sign of eQVzz, for the ground level's tabulated quadrupole moment Q of +547 mb (Stone, IAEA, INDC(NDS)-0833, 2021). A site's number counts its element's sites in the structure's order.", "At Au1 the isomer shift comes out as +4.59 mm/s.", "At Au1, a coarser mesh of k-points changes the quadrupole splitting by 0.02 mm/s.", "At Au2 the isomer shift comes out as +5.56 mm/s.", "At Au2, a coarser mesh of k-points changes the quadrupole splitting by 0.02 mm/s.", "By Löwdin's projections in the DFT code, Au1's d orbitals hold 9.60 electrons, and dxy + dx²−y² − (dxz + dyz)/2 − dz² is 0.00, with z along the axis of Vzz; Au2's d orbitals hold 9.56 electrons, and dxy + dx²−y² − (dxz + dyz)/2 − dz² is −0.01, with z along the axis of Vzz. These counts move charge from anions to cations, so they compare only between sites with like neighbours, and to about 0.03 electron. A positive imbalance makes Vzz more positive, but uneven p orbitals, which aren't counted, often outweigh it.", "The isomer shift is against a source in Pt, from the density at the nucleus by a straight line that is fitted to the measured shifts of 12 sites. It misses those by nearly a fifth of their range, so the shift isn't given as a value."]}, "run_times": {"this_property": ["r²SCAN single point with electric field gradients (10 atoms, 1,960 k-points): 79 s on 4 vCPUs (Intel Xeon).", "r²SCAN single point with electric field gradients on a coarser k-mesh as a check (10 atoms, 864 k-points): 61 s on 4 vCPUs (Intel Xeon).", "r²SCAN single point (10 atoms, 432 k-points): 28 s on 4 vCPUs (AMD EPYC).", "Together these used 11 vCPU-minutes."]}}